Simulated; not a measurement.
{"formula": "Bi2WO4(TeO3)2", "space_group": "C2/c", "property": "point defect", "of": {"defect": "interstitial O"}, "method": {"name": "r²SCAN+rVV10 supercell at one k-point, searched from several starting structures in PBEsol, corrected for its size, and set against HSE06's band edges", "program": "VASP 6.6.1, with our DFT code for the band edges and the permittivity, and pydefect 0.10.1 for the correction"}, "notes": ["Charges from 0 to −2 were calculated, in a supercell of 90 atoms whose images lie 10.4 Å apart. There, at one mean-value k-point, away from Γ, VASP relaxed nine defect structures with PBEsol, and then, with r²SCAN+rVV10, the best at each charge that the defect held. A relaxation stops, often at its first step in the second functional, once it is predicted to gain under 4 meV more in the first or 8 meV in the second, and that gain is counted. One that runs out of steps may have up to 50 meV left. The size correction (after Kumagai and Oba) uses a static permittivity of 17 to 32 by axis.", "Each charge's spin was chosen at a k-point that splits degenerate levels, and in PBEsol unless another came close there, so a higher one may be the true one. Only its likeliest places were calculated, so a lower one may have been missed. Only the nearest neighbours are listed, so longer bonds may be left out. In such a compound of Bi and W, HSE06's gap may be too wide as well as too narrow, and the levels' depths err with it. The edges' error also passes into the formation energies of charged states, and of those with a shallow or localised carrier.", "The remaining notes are on the crystal's structure and ground state.", "Without spin–orbit coupling, a wide gap in r²SCAN+rVV10 of an oxide of Bi is typically within about 10% of the measured edge of absorption.", "With spin–orbit coupling a gap in r²SCAN+rVV10 is usually too narrow, so it needn't be nearer the real one than the gap without."], "caution": "The crystal's structure or ground state is in some doubt; see the notes after the results.", "values": {"host_band_gap_eV": 3.9, "stable_charges": [0, -2], "further_charges_may_be_stable": true, "transition_levels": [{"charges": "0/-2", "above_valence_band_eV": 1.82, "below_conduction_band_eV": 2.08}], "formation_energy_with_fermi_level_at_valence_band_top_eV": {"0": 1.6, "-1": 3.89, "-2": 5.25}, "formation_energy_with_fermi_level_in_mid_gap_eV": 1.34, "growth_for_these_energies": {"favours_the_defect": "most", "chemical_potentials_from_elements_at_0_K_eV": {"O": -1.1}, "in_equilibrium_with": ["O₂ gas at 1000 K and 1 bar"]}, "opposite_growth": {"chemical_potentials_from_elements_at_0_K_eV": {"O": -1.72}, "in_equilibrium_with": ["elemental Te", "solid Bi₂WO₆ from the Materials Project"], "adds_to_formation_energy_eV": 0.62}, "capture_of_a_carrier": {"charge_before": -1, "captures": "hole", "zero_phonon_line_eV": 2.29, "relaxation_energy_eV": 1.37, "mean_phonon_energy_meV": 42, "huang_rhys_factor": null, "classical_barrier_to_nonradiative_capture_eV": 0.16, "emission_peak_if_radiative_eV": 0.92, "emission_width_at_300_K_eV": 0.69}}, "structure": {"cell": {"a": 12.478, "b": 5.584, "c": 12.224, "beta": 91.19}, "sites": [["Bi", "8f", 0.0921, 0.2443, 0.0463], ["W", "4e", 0, 0.8142, 0.25], ["Te", "8f", 0.1928, 0.2682, 0.3581], ["O", "8f", 0.0021, 0.0961, 0.8998], ["O", "8f", 0.0761, 0.3942, 0.4383], ["O", "8f", 0.1101, 0.3849, 0.7409], ["O", "8f", 0.1156, 0.1096, 0.2453], ["O", "8f", 0.2186, -0.0024, 0.4499]], "relaxed_in": "r²SCAN+rVV10", "starting_structure": "a calculated one from the Materials Project"}, "ground_state": {"method": "r²SCAN+rVV10", "program": "our DFT code", "energy_above_hull_meV_per_atom": 0, "magnetic_order": "none"}, "notes_on_the_results": {"notes": ["Aligned by the mean electrostatic potential, HSE06's valence-band top lies 0.50 eV below r²SCAN+rVV10's, and its conduction-band bottom 0.35 eV above r²SCAN+rVV10's, whose gap is 3.06 eV with the supercell's settings. These values leave out spin–orbit coupling, which narrows the ground state's gap by 0.27 eV. Unless it is said below, a deep level stays put while those edges move, so its depth changes by that edge's shift.", "The level (0/−2) takes more than one electron at once (negative U), and there the charge −1 lies 0.47 eV higher.", "At a charge of −2, it has 2 Te at 2.03 to 2.11 Å, 1 Bi at 2.31 Å and 1 O at 2.45 Å, and one O atom has moved 1.2 Å away from it. At a charge of 0, it has 1 Te at 1.79 Å.", "From its element at 0 K, whatever else that would form, it costs 1.10 eV less.", "At a charge of −1 the defect can capture a hole from the valence-band top, which frees 2.29 eV. The atoms then move, by 9.4 amu^½ Å in mass-weighted distance, and give 1.37 eV to phonons, so the emission peaks at 0.92 eV. Of that relaxation, 0.22 eV is the correction for the cell's size, mostly for the ions' polarisation beyond it. The motion and its forces are only those within the cell. By the forces that set off that motion, the phonons' mean energy is 42 meV, and so the Huang–Rhys factor is 33. That makes the band 0.56 eV wide at half its height in the cold, and 0.69 eV at 300 K. The two states' parabolas cross 0.16 eV up, which is the classical barrier to capture without light. Any error in HSE06's gap passes into these energies. This capture is at the level (0/−1), 2.29 eV above the valence-band top and 1.61 eV below the conduction-band bottom. That isn't among the levels above, since the state at a charge of −1 misses being stable by 0.47 eV where it comes nearest. In that state, with one unpaired electron and 73% of the atoms' spin on two O and one Te, it has 1 Te at 1.94 Å. Stiff modes rule the phonons' mean energy, and far softer ones the atoms' motion, so that Huang–Rhys factor can't be trusted. In our tests in GaN, this method's emission peaks were 0.15 to 0.9 eV too low.", "No run was made at a positive charge, since the search stops where PBEsol shows no level of the defect's own for more holes, so such a state isn't ruled out.", "O₂ is taken as no richer than at 1000 K and 1 bar, and all else is at 0 K. With the Fermi level less than 1.28 eV below the conduction-band bottom its energy is below zero, so it would form until it had pushed the Fermi level back.", "The remaining notes are on the crystal's structure and ground state.", "The ground state's band edges weren't searched for again with spin–orbit coupling, so its gap with that may be too wide."], "on_the_method": {"known_error": "This sort of defect wasn't checked systematically, but donors' levels deeper than 0.1 eV were 0.4 eV from measured ones on average, and anion vacancies' 0.6 eV; formation energies were 0.5 eV off for Schottky and Frenkel pairs, nearly all in halides, and a like calculation of neutral oxygen vacancies was 0.8 eV off."}}, "run_times": {"this_property": ["Our DFT code, r²SCAN single point (30 atoms, 24 k-points): 17 s on 4 vCPUs (AMD EPYC).", "Our DFT code, r²SCAN single point (30 atoms, 108 k-points): 17 s on 16 vCPUs (AMD EPYC).", "Our DFT code, r²SCAN single point with band energies, 2 runs (30 atoms, 24 k-points): 10 s (bands at 44 k-points) and 10 s (bands at 12 k-points) on 16 vCPUs (AMD EPYC).", "Our DFT code, HSE06 single point with band energies (30 atoms, 24 k-points, bands at 1 k-point): 2.9 min on 16 vCPUs (AMD EPYC).", "Our DFT code, r²SCAN single point with band energies (30 atoms, 60 k-points, bands at 4 k-points): 19 s on 16 vCPUs (Intel Xeon).", "Our DFT code, r²SCAN DFPT Γ-point phonons, permittivity and Born charges with their ground state (30 atoms, 24 k-points, further k-points of its own for the field's response): 1.8 min on 16 vCPUs (Intel Xeon).", "pydefect, finite-size charge corrections, 14 runs: 2 to 4 s each on 4 vCPUs, summing to 34 s.", "Its runs, timed or not, include those on the perfect crystal, and any on an element, but not those behind its hull of competing phases."]}}